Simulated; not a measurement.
{"formula": "RbLiZnBr4", "space_group": "P2_1/m", "property": "orbital make-up of the electronic states", "method": {"name": "r²SCAN+rVV10, with Löwdin's projections of the states", "program": "our DFT code", "known_error": "In our tests on 61 crystals, our DFT code and VASP agreed within 0.05 eV on a centre and 1 point on a share nine times in ten, but another choice of orbitals often changes a share by 10 to 60% of itself, and typically moves a centre by 0.1 eV, or by 0.3 for an early metal's d and 0.7 for a metal's p."}, "notes": ["Our DFT code projects the states on free atoms' orbitals, made orthogonal by Löwdin's method, and our own script averages over energy, so counts and shares are approximate.", "A shell's centre is the mean energy of the middle 80% of its filled states, over all its element's atoms, and its marks are the means around their 10% and 90% points. Its count includes its share of the bonds, so a formally empty shell has one too.", "In our tests against measurement (in arXiv:1505.05245 and arXiv:2007.11150), r²SCAN put the d states of Zn and Cd 1.6 to 3.2 eV too high.", "Energies are from the valence-band top, and states are counted down to −17 eV. A shell may have gaps between its marks, so its centre is a mean and needn't be a level. Weight in a distant band can pull a mark far out, and the centre too.", "The shares of the highest filled and the lowest empty state are means over any states that are degenerate with them. Those within 0.3 eV can differ, since a flatter band nearby can outweigh that state.", "These states are calculated without spin–orbit coupling, which would split Br 4p and Rb 4p.", "The remaining notes are on the crystal's structure and ground state.", "The gap of a halide in r²SCAN+rVV10 is typically 25 to 35% too narrow, by our tests."], "caution": "Some of these results are doubtful; see the notes after them.", "structure": {"cell": {"a": 6.363, "b": 7.482, "c": 9.094, "beta": 106.09}, "sites": [["Rb", "2e", 0.237, 0.25, 0.0771], ["Li", "2e", 0.3009, 0.25, 0.6518], ["Zn", "2e", 0.8141, 0.25, 0.6737], ["Br", "2e", 0.5092, 0.25, 0.4538], ["Br", "2e", 0.6464, 0.25, 0.8884], ["Br", "4f", 0.0644, 0.0018, 0.7203]], "relaxed_in": "r²SCAN+rVV10", "starting_structure": "a calculated one from the Alexandria database"}, "values": {"filled_shells": {"Rb 4p": {"electrons_per_atom": 6.0, "centre_eV": -9.63, "lower_mark_eV": -9.7, "upper_mark_eV": -9.6}, "Zn 3d": {"electrons_per_atom": 10.0, "centre_eV": -5.65, "lower_mark_eV": -5.7, "upper_mark_eV": -5.0}, "Br 4p": {"electrons_per_atom": 5.7, "centre_eV": -1.53, "lower_mark_eV": -3.2, "upper_mark_eV": -0.6}}, "shares_within_0.3_eV_of_the_valence_band_top_percent": {"Br 4p": 98, "Zn 3d": 2, "the rest": 1}, "shares_within_0.3_eV_of_the_conduction_band_bottom_percent": {"Br 4p": 15, "the rest": 85}, "shares_of_the_highest_filled_state_percent": {"Br 4p": 98, "Zn 3d": 2}, "shares_of_the_lowest_empty_state_percent": {"Br 4p": 12, "the rest": 88}}, "ground_state": {"method": "r²SCAN+rVV10", "program": "our DFT code", "energy_above_hull_meV_per_atom": 29, "magnetic_order": "none"}, "notes_on_the_results": {"notes": ["The highest energy at which Rb 4p holds most of the states is −9.55 eV, and the next band begins 3.80 eV above that.", "The rest of the states lies in shells that aren't named, such as most elements' outer s, or in no orbital, as between the atoms. At the conduction-band bottom it is so large that the named shells are a poor description. Most metals' empty p shells aren't projected on, so their neighbours' counts and shares take in part of that weight."]}, "run_times": {"this_property": ["Our DFT code, r²SCAN+rVV10 single point with density of states (14 atoms, 48 k-points, 504-point k-mesh for the density of states): 73 s on 16 vCPUs (Intel Xeon)."]}}